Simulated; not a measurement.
{"formula": "Lu3Ir2Ge3", "space_group": "Cmcm", "property": "relaxed structure and formation energy", "method": {"name": "r²SCAN", "program": "dft", "known_error": "On alloys and other crystals with few anions or none in our tests, it missed measured formation enthalpies by 0.05 eV per atom and volumes by 1.5% on average. Its competing phases and elements may have used any of our builds. Put on one zero, their energies agreed within 0.13 meV per atom in nine of ten, but about one magnetic run in fifty ended in another state."}, "notes": ["A learned potential took the relaxation's first steps, and DFT finished it. No distortion of lower symmetry was looked for, except any that an order of spins or orbitals brings, so the crystal may be unstable against one.", "The values with spin–orbit coupling rest on a further run, with no atom moved. All the others leave it out.", "The hull is built from a list of measured and predicted phases of these elements, in the same method. Most of those were relaxed by a learned potential and then loosely by DFT, which in a few left the potential's cell as it was.", "In our tests the cohesive energies of 22 transition metals missed by 0.4 eV per atom on average, and a compound carries its elements' errors in proportion.", "The states at the Fermi level are averaged over about 0.1 eV.", "A label such as Lu1 counts that element's sites, in the structure's order.", "The formation energy is relative to hcp Lu (ferromagnetic in r²SCAN, unlike the real metal; the moments lower that metal by about 25 meV per Lu atom), fcc Ir and diamond Ge.", "Our list of phases has no other structure of this formula, so none was compared."], "values": {"formation_energy_eV_per_atom": -0.984, "energy_above_hull_meV_per_atom": 2, "cohesive_energy_eV_per_atom": 5.84, "band_gap_eV": 0.0, "states_at_fermi_level_per_eV_per_atom": 0.34, "unenhanced_sommerfeld_coefficient_mJ_per_K2_per_mol_of_atoms": 0.81, "density_g_per_cm3": 12.29, "volume_Å3_per_atom": 19.04, "magnetic_order": "none", "formation_energy_with_spin_orbit_eV_per_atom": -0.982, "band_gap_with_spin_orbit_eV": 0.0, "states_at_fermi_level_with_spin_orbit_per_eV_per_atom": 0.35, "dimensions_of_bonding": 3, "is_polar": false, "nearest_neighbours_Å": {"Ir–Ge": 2.46, "Lu–Ir": 2.91, "Lu–Ge": 2.97}, "neighbours": {"Lu1": "5 Ge (2 at 2.98 and 3 at 3.02 Å), 4 Ir at 3.02 Å and 6 Lu (2 at 3.40 and 4 at 3.71 Å)", "Lu2": "4 Ir (1 at 2.91, 2 at 3.06 and 1 at 3.21 Å), 7 Ge (4 at 2.97 and 3 at 3.18 Å) and 4 Lu (1 at 3.40, 1 at 3.54 and 2 at 3.71 Å)", "Ir": "4 Ge (2 at 2.46, 1 at 2.56 and 1 at 2.65 Å) and 6 Lu at 2.91 to 3.21 Å", "Ge1": "2 Ir at 2.56 Å (108° apart) and 7 Lu (4 at 2.97, 2 at 2.98 and 1 at 3.02 Å)", "Ge2": "3 Ir (2 at 2.46 and 1 at 2.65 Å), 1 Ge at 2.68 Å and 6 Lu (2 at 2.97, 1 at 3.02 and 3 at 3.18 Å)"}, "shortest_distances_of_other_pairs_Å": {"Ir–Ir": 3.72}, "lowest_mixture_of_other_formulas": [{"formula": "Lu2IrGe2", "space_group": "C2/m", "share_of_atoms": 0.625, "formation_energy_eV_per_atom": -0.968, "structure_is_by_analogy": true}, {"formula": "LuIrGe", "space_group": "Pnma", "share_of_atoms": 0.375, "formation_energy_eV_per_atom": -1.015, "structure_is_from": "the Materials Project"}], "energy_above_that_mixture_meV_per_atom": 2}, "measured": ["Measured at an unlisted temperature: a = 4.265 Å, b = 10.191 Å and c = 13.989 Å (Rodewald and Pöttgen, Solid State Sciences 5, 487, 2003; COD 1537054). The relaxed volume is 0.2% larger. In the measured cell, the relaxed fractional coordinates put every atom within 0.02 Å of its measured place.", "Measured: volume 19.00 Å³/atom (diffraction)."], "structure": {"cell": {"a": 4.254, "b": 10.221, "c": 14.01}, "sites": [["Lu", "4c", 0, 0.1432, 0.25], ["Lu", "8f", 0, 0.4155, 0.1104], ["Ir", "8f", 0, 0.3, 0.6026], ["Ge", "4c", 0, 0.8474, 0.25], ["Ge", "8f", 0, 0.122, 0.0352]], "relaxed_in": "r²SCAN", "before_relaxation": {"source": "a measured one from the Crystallography Open Database", "space_group": "Cmcm", "cell": {"a": 4.265, "b": 10.191, "c": 13.989}, "sites": [["Lu", "4c", 0, 0.1412, 0.25], ["Lu", "8f", 0, 0.4152, 0.1105], ["Ir", "8f", 0, 0.2991, 0.602], ["Ge", "4c", 0, 0.848, 0.25], ["Ge", "8f", 0, 0.122, 0.0353]]}}, "notes_on_the_results": {"notes": ["The relaxed crystal is itself among the listed phases, one from the Materials Project, and the Materials Project or the COD lists a sample in its space group.", "No lower state came from starting with parallel or opposed spins."]}, "run_times": {"relaxation_and_ground_state": ["The learned potential PET-MAD, first guess at the structure, which DFT may not use (16 atoms): 13 s on 4 vCPUs (Intel Xeon).", "r²SCAN single point, 3 runs (16 atoms): from 21 s (120 k-points, light settings) to 27 s (40 k-points, spin-polarised) on 4 vCPUs (AMD EPYC), summing to 73 s.", "r²SCAN single point, 9 runs: from 10 s (16 atoms, 120 k-points, spin-polarised, light settings) to 33 s (32 atoms, 64 k-points, spin-polarised, light settings) on 16 vCPUs, summing to 2.9 min.", "r²SCAN relaxation (16 atoms, 180 k-points, 6 steps): 23 s on 16 vCPUs (AMD EPYC).", "r²SCAN single point with band energies (16 atoms, 160 k-points, bands at 147 k-points): 22 s on 16 vCPUs (AMD EPYC).", "r²SCAN single point with density of states (16 atoms, 54 k-points, 432-point k-mesh for the density of states): 20 s on 16 vCPUs (AMD EPYC).", "r²SCAN+SOC single point with density of states (16 atoms, 54 k-points, 432-point k-mesh for the density of states): 65 s on 16 vCPUs (AMD EPYC).", "Together these used 87 vCPU-minutes."]}}